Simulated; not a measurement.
{"formula": "C9H13EuN4O9", "space_group": "P-1", "property": "electric field gradients and quadrupole couplings", "method": {"name": "r²SCAN+rVV10", "program": "dft", "known_error": "In our tests on 74 crystals, none a known magnet or with a U, 83 quadrupole couplings lay typically 10% from the measured ones, but small ones can be far off, and in four salts with nearly degenerate d orbitals Fe's Mössbauer splittings were mostly 1.6 to 3 times too large."}, "notes": ["The gradients are for atoms at rest. Vzz is the tensor's principal value of largest size. A coupling is the size of eQVzz/h, for the isotope's tabulated quadrupole moment Q (Stone, IAEA, INDC(NDS)-0833, 2021). A site's number counts its element's sites in the structure's order.", "Spin–orbit coupling is left out, which can move the gradients at and beside Eu. In our tests it moved some heavy elements' by next to nothing, and Bi's in Bi₂Se₃ by over half.", "The gradients are those of the magnetic state, whose order, uneven filling of the orbitals or slight distortion can give a site a gradient or an asymmetry that the structure's symmetry forbids. Where it makes a site's atoms differ, the largest is given. An NQR line leaves out the hyperfine field of that order, which would split it.", "Our tests had no ²H, and no ¹⁴N in a molecule. Where water or a CH₃, NH₃ or NH₄ group turns, a measured coupling is an average, and can be far smaller.", "The remaining notes are on the crystal's structure and ground state.", "r²SCAN can make the volume of a compound of divalent Eu 5% too small. It also binds trivalent Eu too weakly, by about 0.6 eV for each Eu atom beyond its usual error, in our test against measurement."], "caution": "Some of these results are doubtful; see the notes after them.", "values": {"sites": {"Eu": {"Vzz_1e21_V_per_m2": null}, "C1": {"Vzz_1e21_V_per_m2": 2.47, "asymmetry": 0.36}, "C2": {"Vzz_1e21_V_per_m2": 3.87, "asymmetry": 0.39}, "C3": {"Vzz_1e21_V_per_m2": 3.5, "asymmetry": 0.02}, "C4": {"Vzz_1e21_V_per_m2": 2.4, "asymmetry": 0.47}, "C5": {"Vzz_1e21_V_per_m2": 3.89, "asymmetry": 0.35}, "C6": {"Vzz_1e21_V_per_m2": 3.56, "asymmetry": 0.18}, "C7": {"Vzz_1e21_V_per_m2": 3.48, "asymmetry": 0.08}, "C8": {"Vzz_1e21_V_per_m2": 2.41, "asymmetry": 0.59}, "C9": {"Vzz_1e21_V_per_m2": -1.7, "asymmetry": 0.81}, "O1": {"Vzz_1e21_V_per_m2": -13.5, "asymmetry": 0.79, "isotope": "17O", "quadrupole_coupling_size_MHz": 8.38, "highest_NQR_line_MHz": 2.29}, "O2": {"Vzz_1e21_V_per_m2": -12.9, "asymmetry": 0.82, "isotope": "17O", "quadrupole_coupling_size_MHz": 7.98, "highest_NQR_line_MHz": 2.17}, "O3": {"Vzz_1e21_V_per_m2": -13.2, "asymmetry": 0.6, "isotope": "17O", "quadrupole_coupling_size_MHz": 8.15, "highest_NQR_line_MHz": 2.3}, "O4": {"Vzz_1e21_V_per_m2": -12.8, "asymmetry": 0.6, "isotope": "17O", "quadrupole_coupling_size_MHz": 7.93, "highest_NQR_line_MHz": 2.24}, "O5": {"Vzz_1e21_V_per_m2": -13.3, "asymmetry": 0.57, "isotope": "17O", "quadrupole_coupling_size_MHz": 8.25, "highest_NQR_line_MHz": 2.34}, "O6": {"Vzz_1e21_V_per_m2": -11.9, "asymmetry": 0.65, "isotope": "17O", "quadrupole_coupling_size_MHz": 7.37, "highest_NQR_line_MHz": 2.07}, "O7": {"Vzz_1e21_V_per_m2": -14.3, "asymmetry": 0.8, "isotope": "17O", "quadrupole_coupling_size_MHz": 8.87, "highest_NQR_line_MHz": 2.43}, "O8": {"Vzz_1e21_V_per_m2": -12.5, "asymmetry": 0.79, "isotope": "17O", "quadrupole_coupling_size_MHz": 7.73, "highest_NQR_line_MHz": 2.11}, "O9": {"Vzz_1e21_V_per_m2": -11.1, "asymmetry": 0.87, "isotope": "17O", "quadrupole_coupling_size_MHz": 6.89, "highest_NQR_line_MHz": 1.86}, "N1": {"Vzz_1e21_V_per_m2": -8.24, "asymmetry": 0.59, "Vzz_axis": "at 53° to its shortest bond (to N)", "isotope": "14N", "quadrupole_coupling_size_MHz": 4.07, "highest_NQR_line_MHz": 3.66}, "N2": {"Vzz_1e21_V_per_m2": -8.19, "asymmetry": 0.61, "Vzz_axis": "at 54° to its shortest bond (to N)", "isotope": "14N", "quadrupole_coupling_size_MHz": 4.05, "highest_NQR_line_MHz": 3.66}, "N3": {"Vzz_1e21_V_per_m2": -7.65, "asymmetry": 0.5, "Vzz_axis": "at 65° to its shortest bond (to N)", "isotope": "14N", "quadrupole_coupling_size_MHz": 3.78, "highest_NQR_line_MHz": 3.31}, "N4": {"Vzz_1e21_V_per_m2": -7.81, "asymmetry": 0.49, "Vzz_axis": "at 65° to its shortest bond (to N)", "isotope": "14N", "quadrupole_coupling_size_MHz": 3.86, "highest_NQR_line_MHz": 3.37}, "H1": {"Vzz_1e21_V_per_m2": 3.53, "asymmetry": 0.12, "isotope": "2H", "quadrupole_coupling_size_MHz": 0.244, "highest_NQR_line_MHz": 0.19}, "H2": {"Vzz_1e21_V_per_m2": 3.24, "asymmetry": 0.12, "isotope": "2H", "quadrupole_coupling_size_MHz": 0.224, "highest_NQR_line_MHz": 0.175}, "H3": {"Vzz_1e21_V_per_m2": 3.87, "asymmetry": 0.11, "isotope": "2H", "quadrupole_coupling_size_MHz": 0.267, "highest_NQR_line_MHz": 0.208}, "H4": {"Vzz_1e21_V_per_m2": 2.9, "asymmetry": 0.04, "isotope": "2H", "quadrupole_coupling_size_MHz": 0.2, "highest_NQR_line_MHz": 0.152}, "H5": {"Vzz_1e21_V_per_m2": 2.72, "asymmetry": 0.05, "isotope": "2H", "quadrupole_coupling_size_MHz": 0.188, "highest_NQR_line_MHz": 0.144}, "H6": {"Vzz_1e21_V_per_m2": 2.7, "asymmetry": 0.16, "isotope": "2H", "quadrupole_coupling_size_MHz": 0.187, "highest_NQR_line_MHz": 0.148}, "H7": {"Vzz_1e21_V_per_m2": 2.88, "asymmetry": 0.04, "isotope": "2H", "quadrupole_coupling_size_MHz": 0.199, "highest_NQR_line_MHz": 0.151}, "H8": {"Vzz_1e21_V_per_m2": 4.29, "asymmetry": 0.11, "isotope": "2H", "quadrupole_coupling_size_MHz": 0.296, "highest_NQR_line_MHz": 0.23}, "H9": {"Vzz_1e21_V_per_m2": 2.84, "asymmetry": 0.11, "isotope": "2H", "quadrupole_coupling_size_MHz": 0.196, "highest_NQR_line_MHz": 0.153}, "H10": {"Vzz_1e21_V_per_m2": 3.55, "asymmetry": 0.12, "isotope": "2H", "quadrupole_coupling_size_MHz": 0.245, "highest_NQR_line_MHz": 0.191}, "H11": {"Vzz_1e21_V_per_m2": 2.89, "asymmetry": 0.15, "isotope": "2H", "quadrupole_coupling_size_MHz": 0.2, "highest_NQR_line_MHz": 0.157}, "H12": {"Vzz_1e21_V_per_m2": 3.52, "asymmetry": 0.12, "isotope": "2H", "quadrupole_coupling_size_MHz": 0.243, "highest_NQR_line_MHz": 0.19}, "H13": {"Vzz_1e21_V_per_m2": 3.1, "asymmetry": 0.1, "isotope": "2H", "quadrupole_coupling_size_MHz": 0.214, "highest_NQR_line_MHz": 0.166}}}, "structure": {"cell": {"a": 7.798, "b": 9.658, "c": 10.328, "alpha": 117.95, "beta": 106.82, "gamma": 94.99}, "sites": [["Eu", "2i", 0.215, 0.2074, 0.3083], ["C", "2i", 0.0087, 0.5846, 0.2715], ["C", "2i", 0.0187, 0.1941, 0.9522], ["C", "2i", 0.0504, 0.7022, 0.2352], ["C", "2i", 0.0632, 0.3131, 0.905], ["C", "2i", 0.1379, 0.5956, 0.4164], ["C", "2i", 0.1495, 0.5447, 0.8281], ["C", "2i", 0.2207, 0.4425, 0.0048], ["C", "2i", 0.2666, 0.5577, 0.9664], ["C", "2i", 0.4322, 0.6917, 0.0735], ["O", "2i", 0.0747, 0.1197, 0.4471], ["O", "2i", 0.1244, 0.8702, 0.8244], ["O", "2i", 0.1341, 0.9146, 0.1294], ["O", "2i", 0.1378, 0.2108, 0.0741], ["O", "2i", 0.1569, 0.4666, 0.4136], ["O", "2i", 0.2213, 0.7372, 0.535], ["O", "2i", 0.4416, 0.0829, 0.4067], ["O", "2i", 0.4442, 0.3856, 0.5771], ["O", "2i", 0.4966, 0.2759, 0.2595], ["N", "2i", 0.3287, 0.1446, 0.7212], ["N", "2i", 0.3422, 0.1048, 0.8283], ["N", "2i", 0.4695, 0.272, 0.7792], ["N", "2i", 0.4903, 0.2047, 0.9586], ["H", "2i", 0.0385, 0.8491, 0.5415], ["H", "2i", 0.1473, 0.1191, 0.5423], ["H", "2i", 0.1551, 0.9093, 0.936], ["H", "2i", 0.1719, 0.8043, 0.3147], ["H", "2i", 0.1778, 0.6361, 0.7988], ["H", "2i", 0.2045, 0.9532, 0.8203], ["H", "2i", 0.3078, 0.4525, 0.1131], ["H", "2i", 0.4285, 0.9684, 0.3417], ["H", "2i", 0.3858, 0.7322, 0.6769], ["H", "2i", 0.4469, 0.5006, 0.6331], ["H", "2i", 0.4606, 0.3482, 0.6535], ["H", "2i", 0.4285, 0.8628, 0.5604], ["H", "2i", 0.4954, 0.2394, 0.1523]], "relaxed_in": "r²SCAN+rVV10", "starting_structure": "a measured one from the Crystallography Open Database"}, "ground_state": {"method": "r²SCAN+rVV10", "program": "dft", "energy_above_hull_meV_per_atom": 157, "magnetic_order": "ferromagnetic", "kind_of_order_is_decided_in_this_method": false}, "notes_on_the_results": {"notes": ["In 10²¹ V/m², Vzz comes out as −6.97 (asymmetry 0.62) at Eu. That isn't given as a value, since the f shell isn't half full, and this calculation can't be relied on for which of its orbitals are filled.", "By Löwdin's projections, N1's p orbital along the axis of Vzz holds 1.46 electrons, and the two across it 1.08 each on average; N2's p orbital along the axis of Vzz holds 1.44 electrons, and the two across it 1.09 each on average; N4's p orbital along the axis of Vzz holds 1.52 electrons, and the two across it 1.14 each on average. These counts move charge from anions to cations, so they compare only between sites with like neighbours, and to about 0.03 electron. In our tests such counts followed large changes of a gradient, but not always those of about 10%.", "At C1, C2, C3, C4, C5, C6, C7, C8, C9, O1, O2, O3, O4, O5, O6, O7, O8, O9, H1, H2, H3, H4, H5, H6, H7, H8, H9, H10, H11, H12 and H13, a coarser mesh of k-points may change the gradient by up to a quarter, or by 0.04 × 10²¹ V/m² where it is small.", "Where the asymmetry is near 1, Vzz's sign and axis say little.", "The remaining notes are on the crystal's structure and ground state.", "Its Eu has a moment of about 6 μB, which marks it as trivalent, or nearly so. The real trivalent ion has no moment in its ground state, since its orbital moment, which is left out here, cancels its spin. r²SCAN+rVV10 also puts its one empty majority-spin 4f level at or just above the Fermi level, which closes any real gap or makes it far too narrow.", "The magnetic order is undecided, since the lowest states are too close to rank with confidence.", "The ground state's Fermi level lies about 0.1 eV below a gap of about 3.1 eV, with 2 holes between them for every 72 atoms. A functional without exact exchange, or a high symmetry, can spread out a carrier that the real crystal traps. r²SCAN puts europium's filled 4f states too high, which often closes a gap, and then makes its magnetic order unreliable. In that functional the crystal's electrons nearly fill whole bands, so the real one may well be a semiconductor.", "r²SCAN+rVV10 can choose the wrong magnetic order in a metal."]}, "run_times": {"this_property": ["r²SCAN+rVV10 single point with electric field gradients (72 atoms, 175 k-points, spin-polarised): 25 min on 16 vCPUs (AMD EPYC).", "r²SCAN+rVV10 single point with electric field gradients (72 atoms, 96 k-points, spin-polarised): 22 min on 32 vCPUs (Intel Xeon).", "r²SCAN+rVV10 single point (72 atoms, 192 k-points, spin-polarised): 27 min on 16 vCPUs (AMD EPYC).", "Together these used 25 vCPU-hours."]}}